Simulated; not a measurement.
{"formula": "Li2O", "space_group": "Fm-3m", "property": "phonon spectrum", "method": {"name": "harmonic phonons by finite displacements in r²SCAN", "program": "The DFT code for the forces and phonopy 4.13 for the interpolation, with our own scripts for the force constants and sums", "known_error": "In our tests of r²SCAN on insulators without moments, the highest optical frequency at Γ, without any longitudinal shift, was typically 1.3% from the measured one (91 crystals) and the entropy at 298 K 1.2% (62), with nine in ten within about 6 and 4%, but one soft polar mode was 30% too low."}, "notes": ["The force constants are from frozen waves at 29 distinct wavevectors, on a superlattice that is at least 25 Å across.", "The LO–TO splitting is from Born charges and ε∞ found by perturbation theory with r²SCAN.", "The optical frequencies at Γ are without the shift of the longitudinal modes.", "The sums over the modes are given whether or not the crystal survives to each temperature, and leave out anharmonicity and thermal expansion.", "An instability between the calculated wavevectors could be missed, as could a weak one to a uniform strain.", "The Debye temperature is that of a Debye spectrum with the same mean frequency, and can lie far from the usual one, which rests on the sound waves.", "The dispersion's lines are in the reciprocal axes of the conventional cell, and run from Γ up to the wave that doubles the primitive cell. At ζ = 0 the longitudinal modes have their shift for that direction.", "The remaining notes are on the crystal's structure and ground state.", "The gap in r²SCAN is typically 20 to 30% too narrow, by our tests."], "values": {"has_imaginary_modes": false, "highest_frequency_cm-1": 745, "optical_frequencies_at_gamma_cm-1": [459, 459, 459, 546, 546, 546], "highest_longitudinal_frequency_at_gamma_cm-1": 734, "frequencies_at_zone_boundary_cm-1": {"X": [248, 291, 291, 379, 379, 482, 602, 602, 745], "L": [287, 287, 420, 466, 466, 487, 487, 585, 586]}, "dispersion_cm-1": {"(ζ, 0, 0)": {"ζ = 0": [0, 0, 0, 459, 459, 546, 546, 546, 734], "ζ = 1/4": [99, 99, 183, 452, 452, 514, 555, 555, 735], "ζ = 1/2": [187, 187, 339, 425, 430, 430, 575, 575, 737], "ζ = 3/4": [257, 257, 311, 400, 400, 445, 594, 594, 742], "ζ = 1": [248, 291, 291, 379, 379, 482, 602, 602, 745]}, "(ζ, ζ, 0)": {"ζ = 0": [0, 0, 0, 459, 459, 546, 546, 546, 734], "ζ = 1/4": [139, 171, 230, 446, 469, 515, 529, 563, 712], "ζ = 1/2": [242, 298, 390, 428, 434, 467, 510, 609, 661], "ζ = 3/4": [258, 338, 358, 360, 420, 459, 573, 602, 700], "ζ = 1": [248, 291, 291, 379, 379, 482, 602, 602, 745]}, "(ζ, ζ, ζ)": {"ζ = 0": [0, 0, 0, 459, 459, 546, 546, 546, 734], "ζ = 1/8": [101, 101, 142, 460, 460, 540, 540, 546, 723], "ζ = 1/4": [191, 191, 273, 460, 460, 524, 524, 546, 691], "ζ = 3/8": [259, 259, 376, 463, 463, 501, 501, 554, 641], "ζ = 1/2": [287, 287, 420, 466, 466, 487, 487, 585, 586]}}, "density_of_states": {"bin_width_cm-1": 40, "percent_of_modes": [0, 0, 0, 1, 2, 3, 8, 9, 6, 8, 13, 13, 7, 6, 7, 6, 4, 4, 2]}, "mean_frequency_cm-1": 445, "mean_frequency_by_element_cm-1": {"Li": 473, "O": 390}, "debye_temperature_of_the_mean_frequency_K": 854, "widest_gap_cm-1": 0, "zero_point_energy_meV_per_atom": 82.8, "vibrational_free_energy_meV_per_atom": {"50 K": 83, "100 K": 83, "200 K": 79, "298 K": 70, "600 K": 9, "1000 K": -125}, "vibrational_entropy_J_per_K_mol_atoms": {"50 K": 0.1, "100 K": 1.1, "200 K": 6.0, "298 K": 11.8, "600 K": 26.0, "1000 K": 38.0}, "isochoric_heat_capacity_J_per_K_mol_atoms": {"50 K": 0.4, "100 K": 3.3, "200 K": 11.8, "298 K": 17.1, "600 K": 22.5, "1000 K": 24.0}, "isochoric_specific_heat_at_298_K_J_per_g_K": 1.72, "mean_on_site_force_constant_N_per_m": {"Li": 100, "O": 156}, "rms_displacement_along_one_axis_at_298_K_Å": {"Li": 0.095, "O": 0.073}, "rms_displacement_along_one_axis_at_0_K_Å": {"Li": 0.077, "O": 0.055}}, "measured": ["The measured heat capacity is 18.03 J/(K·mol of atoms), at 298 K (quoted by the CRC Handbook of Chemistry and Physics, 2000).", "The measured standard entropy is 12.53 J/(K·mol of atoms), at 298 K (quoted by the CRC Handbook of Chemistry and Physics, 2000).", "The measured highest Raman-active phonon that isn't an LO mode is about 520 cm⁻¹, by Raman spectroscopy (Raji-Adefila et al., arXiv:2306.08735, 2023).", "A measured heat capacity is at constant pressure, and so tends to lie above one at constant volume. It also includes any share of the spins and of the conduction electrons.", "A measured entropy includes any share of the spins and of the conduction electrons, and what expansion adds, which a value at a fixed volume leaves out.", "A measured frequency includes anharmonicity, which a harmonic one leaves out, and a mode that the measurement doesn't see can lie higher.", "Measured: heat capacity 54.1 J/(mol K) (298 K).", "Measured: heat capacity 53.7 J/(mol K) (298 K).", "Measured: highest zone-centre phonon 520 cm⁻¹ (antifluorite, powder, Raman spectroscopy).", "Measured: standard entropy 37.6 J/(mol K) (298 K).", "Measured: standard entropy 37.57 J/(mol K) (298 K).", "Measured: standard entropy 37.7 J/(mol K) (cubic, 298 K)."], "structure": {"cell": {"a": 4.573}, "sites": [["Li", "8c", 0.25, 0.25, 0.25], ["O", "4a", 0, 0, 0]], "relaxed_in": "r²SCAN", "starting_structure": "a calculated one from the Open Quantum Materials Database"}, "ground_state": {"method": "r²SCAN", "program": "dft", "energy_above_hull_meV_per_atom": 0, "magnetic_order": "none"}, "notes_on_the_results": {"notes": ["The zone's boundary is listed only where a wave doubles the cell. The softest mode there has 100% of its kinetic energy on Li, and moves the atoms mostly along the wavevector. Li moves furthest.", "The spectrum has no gap wider than 6 cm⁻¹.", "The remaining notes are on the crystal's structure and ground state.", "The crystal's relaxation began in space group Pnnm with 6 atoms in the primitive cell, and ended within 0.03 Å of the higher symmetry of space group Fm-3m."]}, "run_times": {"this_property": ["r²SCAN single point, 73 runs: from 5 s (3 atoms, 8×8×8 k-mesh) to 18 s (24 atoms, 64 k-points) on 4 vCPUs (AMD EPYC), summing to 17 min.", "r²SCAN DFPT permittivity and Born charges with their ground state (3 atoms, 7×7×7 k-mesh, further k-points of its own for the field's response): 7 s on 4 vCPUs (AMD EPYC).", "phonopy, phonon spectrum and thermal properties from given force constants (3 atoms): 5 s on 4 vCPUs (Intel Xeon).", "phonopy, phonon density of states from given force constants (3 atoms): 24 s on 4 vCPUs (Intel Xeon).", "phonopy, phonon dispersion from given force constants (3 atoms): 4 s on 4 vCPUs (Intel Xeon).", "Together these used 71 vCPU-minutes."]}}